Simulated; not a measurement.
{"property": "XPS core-level shifts at a defect", "host": "bixbyite In₂O₃", "formula": "In2O3", "space_group": "Ia-3", "defect": "an interstitial H next to an interstitial O", "symbol": "H_i–O_i(-1)", "charge": -1, "series": ["Core-level shifts of the host's atoms around an interstitial guest next to an interstitial O in bixbyite In₂O₃"], "method": "Every value is calculated by DFT, and not measured, in the plane-wave PAW program VASP 6.6.1. The cell has 160 sites, on a lattice from r²SCAN in our DFT code, with one mean-value k-point, a cutoff of 410 eV and the PAW files H, In_d and O. The start is the lowest state of this charge in an earlier search of many sites, shapes and spins, in r²SCAN and HSE06. Its relaxation is in the meta-GGA r²SCAN, as a closed shell. That state's bonds, charges and core levels are used to choose at most three atoms, within 5.5 Å of the defect. On that structure, r²SCAN, the screened hybrid HSE06 and the GGA PBEsol give each one's binding energy as the difference of two total energies (ΔSCF), without and with a whole core hole. Its electron leaves the cell, the valence electrons relax, and the atoms and the other core electrons are held. The hole has no spin, and there is no spin–orbit coupling. Such an energy holds a constant of the PAW file, so only its shift is given, from a reference in the same supercell. Our own code aligns each cell with the perfect one by its far atoms' core levels, and takes out the potential of a charged defect's images, as Kumagai and Oba's point charges (Phys. Rev. B 89, 195205) in the crystal's calculated static permittivity. Bader charges are from critic2, with the smooth valence density summed in the whole density's basins, so they can differ from all-electron ones. The warm-ups start from neutral atoms' density, which in a charged cell draws a harmless warning from VASP's mixer (BRMIX).", "definitions": "A positive shift is to a higher binding energy. It's that between two peaks of one sample, with one Fermi level, in the limit of few defects. A defect that moves the Fermi level also moves all the peaks together, which isn't counted. A charged defect's own potential is counted, with no screening by free carriers or by a nearby defect of the other sign. The initial-state part is from the Kohn–Sham core level in the ground state, and the screening part is the rest, which is negative where the electrons screen the hole better than at the reference. The final state is the one that an SCF with a closed shell reached, and there are no satellites, widths or intensities. Few atoms lie beside a dilute defect, so a shift doesn't show that its peak could be seen. A small v is a vacancy.", "lab_check": "This method missed its lab check, whose mark was a mean miss of 25%. On 36 shifts of a host's atom with one or two known bonds changed, r²SCAN's mean miss was 0.63 eV, or 56% of the measured shifts' mean size (59% in HSE06 and 52% in PBEsol). Of the 34 that were measured at 0.3 eV or more, it gave 33 the right sign and 1 almost no shift, but it gave the smaller shift of Si–H in silicon the wrong sign. All are lines of O, C, Si, Ge or As, so no metal's line was checked, and none was measured at a lone defect in a bulk crystal. They are of the same bond at a surface, at an interface or in a film, where its strain, screening and charge differ. Our shift was too large in 13 of the 14 where our defect was charged (mostly O–H), and too small in 15 of the 22 where it was neutral. On 6 shifts between two forms of a guest, mostly in heavily doped or implanted samples, r²SCAN's mean miss was 2.55 eV (89%), with every sign right. Most of that miss is from two shifts in SiO₂ between forms of opposite charge, which it made about 2.5 times too large.", "known_error": "In our tests in r²SCAN, a cell about twice as large moved 35 shifts at 16 charged defects by a mean 0.02 eV (1.5% of their mean size) and at most 0.08, and 12 shifts at 6 neutral ones by a mean 0.04 eV (6%) and at most 0.15, at a deep defect in silicon. A cutoff of 600 eV with harder PAW files for the light elements moved 20 shifts by a mean 0.01 eV (0.7%). Like atoms' core levels in the perfect cells differ by up to 0.04 eV, and mostly by under 0.01, so a shift of under 0.1 eV means little. Searching 61 defects again, with three times the random moves, found a lower state at 7 of their 183 stable charges (4%).", "notes": ["H has no core level."], "lines": [{"line": "O 1s", "atom": "O1", "which": "an O that is bonded to H, and is part of the defect itself, on no site of O's own or sharing one", "neighbours_in_r²SCAN": "1 H at 0.97 Å, 3 In at 2.19 to 2.20 Å and 3 O at 2.43 to 2.44 Å", "Bader_charge_in_r²SCAN_e": -1.26, "against": "the line of O in the perfect crystal", "shift_eV": {"r²SCAN": 0.61, "HSE06": 0.59, "PBEsol": 0.51}, "agreement_between_methods": "The three methods agree on the sign. They span 0.10 eV, or 18% of their mean size.", "parts_in_r²SCAN_eV": {"initial_state": -0.29, "screening": 0.9}, "alignment_and_images_included_in_r²SCAN_eV": -0.23, "reference_sites_in_r²SCAN": [{"neighbours": "4 In at 2.13 to 2.23 Å", "Bader_charge_e": -1.29}]}, {"line": "O 1s", "atom": "O11", "which": "of the O at and around the defect, the one with the largest initial-state shift, which is on or near a site of its own, 2.4 Å from the nearest part of the defect", "neighbours_in_r²SCAN": "4 In at 2.03 to 2.53 Å and 1 O at 2.44 Å", "Bader_charge_in_r²SCAN_e": -1.28, "against": "the line of O in the perfect crystal", "shift_eV": {"r²SCAN": -1.07, "HSE06": -1.09, "PBEsol": -1.0}, "agreement_between_methods": "The three methods agree on the sign. They span 0.09 eV, or 9% of their mean size.", "parts_in_r²SCAN_eV": {"initial_state": -1.16, "screening": 0.09}, "alignment_and_images_included_in_r²SCAN_eV": -0.22, "reference_sites_in_r²SCAN": [{"neighbours": "4 In at 2.13 to 2.23 Å", "Bader_charge_e": -1.29}]}, {"line": "In 3d", "atom": "In18", "which": "of the In at and around the defect, the one with the largest initial-state shift, which is on or near a site of its own, 4.2 Å from the nearest part of the defect", "neighbours_in_r²SCAN": "6 O at 2.03 to 2.22 Å", "Bader_charge_in_r²SCAN_e": 1.93, "against": "the line of In on the same kind of site in the perfect crystal", "shift_eV": {"r²SCAN": -0.52, "HSE06": -0.52, "PBEsol": -0.48}, "shift_from_the_mean_line_of_all_its_sites_eV": {"r²SCAN": -0.55, "HSE06": -0.56, "PBEsol": -0.51}, "agreement_between_methods": "The three methods agree on the sign. They span 0.04 eV, or 8% of their mean size.", "parts_in_r²SCAN_eV": {"initial_state": -0.52, "screening": 0.0}, "alignment_and_images_included_in_r²SCAN_eV": -0.21, "reference_sites_in_r²SCAN": [{"is_this_atom's": true, "share": 0.25, "neighbours": "6 O at 2.18 Å", "Bader_charge_e": 1.94, "shift_from_the_mean_eV": -0.04}, {"share": 0.75, "neighbours": "6 O at 2.13 to 2.23 Å", "Bader_charge_e": 1.93, "shift_from_the_mean_eV": 0.01}]}], "structure_in_r²SCAN": {"shape": "One O lies between the sites, with 1 H at 0.97 Å, 3 In at 2.19 to 2.20 Å and 3 O at 2.43 to 2.44 Å. One H lies between the sites, with 1 O at 0.97 Å. Those two atoms are 0.97 Å apart.", "largest_force_eV_per_Å": 0.04, "nearest_and_most_shifted_atoms": {"columns": "atom, x, y and z (Å from the defect's middle), Bader charge (e), and initial-state shift (eV; In 3d and O 1s) from its own site in the perfect crystal, or for one of the defect's own atoms from its reference", "rows": ["O1 -0.280 0.280 0.281 -1.26 -0.29", "H2 0.280 -0.280 -0.280 +0.59 –", "In3 -2.078 -0.440 -0.750 +1.96 -0.48", "In4 0.754 2.078 -0.437 +1.96 -0.48", "In5 0.439 -0.754 2.079 +1.96 -0.48", "O6 -0.658 -1.599 -2.018 -1.29 -0.32", "O7 2.022 0.657 -1.596 -1.29 -0.32", "O8 1.600 -2.022 0.660 -1.29 -0.32", "O9 -1.345 -1.872 0.680 -1.28 -1.15", "O10 -0.674 1.348 -1.871 -1.27 -1.15", "O11 1.873 0.675 1.349 -1.28 -1.16", "In12 0.426 -0.057 -3.037 +1.92 -0.41", "In13 3.040 -0.426 -0.054 +1.92 -0.41", "In14 0.058 -3.040 -0.423 +1.92 -0.41", "O15 -3.096 0.667 0.770 -1.28 -0.35", "O16 -0.766 3.097 0.670 -1.28 -0.35", "In17 -2.123 2.121 -3.070 +1.93 -0.51", "In18 3.073 2.122 2.124 +1.93 -0.52", "In19 -2.121 -3.073 2.126 +1.93 -0.51"]}, "primitive_cell_Å": ["5.0785 5.0785 5.0785", "5.0785 -5.0785 -5.0785", "-5.0785 5.0785 -5.0785"], "supercell_matrix": [[-1, 1, 0], [-1, -1, -2], [-1, -2, -1]], "nearest_image_Å": 14.4}, "run_times": ["r²SCAN relaxation in VASP, with core levels and a triplet's single point (162 atoms): 2,737 s on 16 vCPUs (AMD EPYC).", "r²SCAN relaxation of the perfect cell in VASP, with core levels and Bader charges (160 atoms): 545 s on 16 vCPUs (AMD EPYC).", "r²SCAN single point in VASP, and its Bader charges in critic2, 2 runs (160 to 162 atoms): 696 to 965 s each on 16 vCPUs (AMD EPYC).", "r²SCAN single points without a core hole and with each, in VASP, from a semilocal warm-up, 3 runs (160 to 162 atoms): 1,473 to 2,723 s each on 16 vCPUs (AMD EPYC, Intel Xeon).", "HSE06 single point without a core hole, in VASP, from a semilocal warm-up, 2 runs (160 to 162 atoms): 1,614 to 2,454 s each on 16 vCPUs (AMD EPYC, Intel Xeon).", "HSE06 single point with a core hole, in VASP, from a semilocal warm-up, 6 runs (160 to 162 atoms): 1,408 to 2,922 s each on 16 vCPUs (AMD EPYC, Intel Xeon).", "PBEsol single points without a core hole and with each, in VASP, from a semilocal warm-up, 3 runs (160 to 162 atoms): 446 to 1,602 s each on 16 vCPUs (AMD EPYC).", "PBEsol single point without a core hole, in VASP, from a semilocal warm-up (160 atoms): 215 s on 16 vCPUs (AMD EPYC)."]}